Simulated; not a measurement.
{"material": "Si₀.₉₀₆₂₅Sn₀.₀₉₃₇₅/Si₀.₈₇₅Ge₀.₁₂₅ on Si₀.₇₅Ge₀.₂₅(001)", "family": "junctions of silicon, germanium and tin", "design": {"substrate": "Si0.75Ge0.25", "face": "001", "first": "Si0.90625Sn0.09375", "second": "Si0.875Ge0.125"}, "junction": "Si₀.₉₀₆₂₅Sn₀.₀₉₃₇₅/Si₀.₈₇₅Ge₀.₁₂₅ on Si₀.₇₅Ge₀.₂₅(001)", "substrate": "Si0.75Ge0.25", "face": "001", "method": "VASP. Each layer is strained to the substrate's lattice and relaxed in r²SCAN+rVV10. Its band edges are HSE06's, plus the shift that spin–orbit coupling gives the valence edge in r²SCAN. A superlattice of the two, relaxed in r²SCAN, lines them up. An alloy's conduction edge is the centre of its lowest unfolded valley. Its valence edge comes from the centre of its cell's three top levels, split again by the standard three-band formula, with its parents' calculated splitting under this strain and the cell's own strength of spin–orbit coupling.", "check_against_measurements": {"summary": "Against 19 measured junctions on (001), the barrier for holes missed by 0.10 eV on average, which passed narrowly. Most were measured by only one laboratory each, 17 have pure silicon as one side, and only three differ in tin, by up to 10%. The four barriers for electrons all join silicon to alloys with at most 35% germanium, so those in germanium-rich or tin alloys are unchecked, as are junctions of germanium with its tin alloys, the (110) face and the gaps.", "properties": {"barrier for holes": {"bar": "met", "least_change_taken_as_resolved": "0.2 eV"}, "barrier for electrons": {"bar": "missed, with only four measured junctions against the six needed, though those were 0.05 eV off on average", "least_change_taken_as_resolved": "0.2 eV"}}}, "limits": "The atoms are at rest and the interfaces abrupt. Each layer is taken as coherent and uniform, whether or not it could be grown so. This method's gaps are mostly too small, by up to about 0.3 eV in cubic III–V compounds, 0.5 in cubic II–VI ones and 0.9 in ZnO, so it can close a narrow gap that is really open. Against the centre of the top levels in cells of 256 atoms, in r²SCAN without spin–orbit coupling, an alloy's valence edge was mostly within 0.04 eV, but up to 0.12 too low in alloys of very unlike anions, whose highest, partly localised level lay up to 0.18 above it. The small cell also mixes the valleys, so the conduction edge can lie 0.3 eV above the cell's lowest level, and is then uncertain by about 0.1.", "definition": "A barrier is the step in energy that a carrier meets in passing from the first layer into the second, as the mean of the superlattice's two interfaces. For electrons it is the second layer's conduction edge less the first's, and for holes the first layer's valence edge less the second's.", "barriers_eV": {"HSE06": {"electrons": -0.03, "holes": 0.164}, "HSE06 with spin–orbit coupling": {"electrons": -0.03, "holes": 0.209}}, "alignment_as_calculated": "of type II, with electrons in the second layer and holes in the first, whose edges lie 0.79 eV apart, though its smaller barrier is near enough to zero for the method's error to change the type", "first_layer": {"material": "Si0.90625Sn0.09375", "cell": "one special quasirandom structure of 32 atoms", "unstrained_a_by_Vegards_law_A": 5.535, "mean_strain_in_plane_percent": -0.89, "strain_along_growth_axis_percent": 0.58, "mean_tensile_stress_in_plane_GPa": -1.4, "mean_bond_lengths_A": {"Si–Si": 2.36, "Si–Sn": 2.518, "Sn–Sn": 2.683}, "band_gap_eV": {"HSE06": 0.877, "HSE06 with spin–orbit coupling": 0.818}, "HSE06_valleys_above_conduction_edge_eV": {"Δ": [0.0, 0.0, 0.06], "X": [0.07, 0.11, 0.12], "L": [0.89, 0.92, 0.92, 0.92], "Γ": [1.92]}, "splitting_of_top_two_valence_bands_from_its_parents_under_this_strain_eV": 0.061, "small_cells_own_highest_level_above_the_valence_edge_eV": 0.074, "structure_before_relaxing": {"cell_A": [[7.758, 0.0, 0.0], [0.0, 7.758, 0.0], [0.0, 0.0, 11.163]], "symbols": ["Si", "Si", "Si", "Si", "Si", "Si", "Si", "Si", "Si", "Si", "Si", "Si", "Si", "Si", "Si", "Si", "Si", "Si", "Si", "Si", "Si", "Si", "Sn", "Si", "Si", "Si", "Si", "Si", "Si", "Sn", "Si", "Sn"], "positions_A": [[0.0, 0.0, 0.698], [1.94, 0.0, 2.093], [1.94, 1.94, 3.488], [0.0, 1.94, 4.884], [0.0, 0.0, 6.279], [1.94, 0.0, 7.675], [1.94, 1.94, 9.07], [0.0, 1.94, 10.465], [0.0, 3.879, 0.698], [1.94, 3.879, 2.093], [1.94, 5.819, 3.488], [0.0, 5.819, 4.884], [0.0, 3.879, 6.279], [1.94, 3.879, 7.675], [1.94, 5.819, 9.07], [0.0, 5.819, 10.465], [3.879, 0.0, 0.698], [5.819, 0.0, 2.093], [5.819, 1.94, 3.488], [3.879, 1.94, 4.884], [3.879, 0.0, 6.279], [5.819, 0.0, 7.675], [5.819, 1.94, 9.07], [3.879, 1.94, 10.465], [3.879, 3.879, 0.698], [5.819, 3.879, 2.093], [5.819, 5.819, 3.488], [3.879, 5.819, 4.884], [3.879, 3.879, 6.279], [5.819, 3.879, 7.675], [5.819, 5.819, 9.07], [3.879, 5.819, 10.465]]}, "structure_after_relaxing": {"cell_A": [[7.758, 0.0, 0.0], [0.0, 7.758, 0.0], [0.0, 0.0, 11.134]], "symbols": ["Si", "Si", "Si", "Si", "Si", "Si", "Si", "Si", "Si", "Si", "Si", "Si", "Si", "Si", "Si", "Si", "Si", "Si", "Si", "Si", "Si", "Si", "Sn", "Si", "Si", "Si", "Si", "Si", "Si", "Sn", "Si", "Sn"], "positions_A": [[0.042, -0.011, 0.745], [1.921, -0.005, 2.143], [1.921, 1.918, 3.475], [0.021, 1.916, 4.836], [0.025, 0.002, 6.209], [1.921, 0.015, 7.63], [1.932, 1.936, 9.056], [0.132, 1.932, 10.566], [0.021, 3.903, 0.724], [1.919, 3.884, 2.145], [1.937, 5.837, 3.46], [0.035, 5.833, 4.821], [0.134, 3.868, 6.109], [1.916, 3.857, 7.621], [1.831, 5.816, 8.937], [0.034, 5.844, 10.454], [3.844, 0.088, 0.85], [5.84, 0.018, 2.119], [5.838, 1.939, 3.504], [3.858, 1.916, 4.84], [3.858, -0.022, 6.236], [5.841, -0.074, 7.527], [5.806, 1.834, 9.165], [3.731, 1.928, 10.58], [3.858, 3.796, 0.828], [5.838, 3.86, 2.117], [5.818, 5.817, 3.48], [3.841, 5.831, 4.821], [3.739, 3.886, 6.137], [5.833, 3.959, 7.527], [5.949, 5.942, 9.035], [3.866, 5.837, 10.451]]}}, "second_layer": {"material": "Si0.875Ge0.125", "cell": "one special quasirandom structure of 32 atoms", "unstrained_a_by_Vegards_law_A": 5.459, "mean_strain_in_plane_percent": 0.49, "strain_along_growth_axis_percent": -0.5, "mean_tensile_stress_in_plane_GPa": 1.0, "mean_bond_lengths_A": {"Ge–Ge": 2.432, "Si–Ge": 2.392, "Si–Si": 2.36}, "band_gap_eV": {"HSE06": 1.011, "HSE06 with spin–orbit coupling": 0.997}, "HSE06_valleys_above_conduction_edge_eV": {"Δ": [0.09, 0.1, 0.0], "X": [0.19, 0.22, 0.1], "L": [0.96, 0.95, 0.96, 0.95], "Γ": [2.16]}, "splitting_of_top_two_valence_bands_from_its_parents_under_this_strain_eV": 0.05, "small_cells_own_highest_level_above_the_valence_edge_eV": 0.004, "structure_before_relaxing": {"cell_A": [[7.758, 0.0, 0.0], [0.0, 7.758, 0.0], [0.0, 0.0, 10.867]], "symbols": ["Si", "Si", "Si", "Si", "Si", "Si", "Si", "Si", "Si", "Si", "Si", "Si", "Si", "Si", "Si", "Si", "Si", "Si", "Si", "Ge", "Si", "Ge", "Si", "Ge", "Si", "Si", "Si", "Si", "Si", "Si", "Ge", "Si"], "positions_A": [[0.0, 0.0, 0.679], [1.94, 0.0, 2.038], [1.94, 1.94, 3.396], [0.0, 1.94, 4.755], [0.0, 0.0, 6.113], [1.94, 0.0, 7.471], [1.94, 1.94, 8.83], [0.0, 1.94, 10.188], [0.0, 3.879, 0.679], [1.94, 3.879, 2.038], [1.94, 5.819, 3.396], [0.0, 5.819, 4.755], [0.0, 3.879, 6.113], [1.94, 3.879, 7.471], [1.94, 5.819, 8.83], [0.0, 5.819, 10.188], [3.879, 0.0, 0.679], [5.819, 0.0, 2.038], [5.819, 1.94, 3.396], [3.879, 1.94, 4.755], [3.879, 0.0, 6.113], [5.819, 0.0, 7.471], [5.819, 1.94, 8.83], [3.879, 1.94, 10.188], [3.879, 3.879, 0.679], [5.819, 3.879, 2.038], [5.819, 5.819, 3.396], [3.879, 5.819, 4.755], [3.879, 3.879, 6.113], [5.819, 3.879, 7.471], [5.819, 5.819, 8.83], [3.879, 5.819, 10.188]]}, "structure_after_relaxing": {"cell_A": [[7.758, 0.0, 0.0], [0.0, 7.758, 0.0], [0.0, 0.0, 10.864]], "symbols": ["Si", "Si", "Si", "Si", "Si", "Si", "Si", "Si", "Si", "Si", "Si", "Si", "Si", "Si", "Si", "Si", "Si", "Si", "Si", "Ge", "Si", "Ge", "Si", "Ge", "Si", "Si", "Si", "Si", "Si", "Si", "Ge", "Si"], "positions_A": [[0.004, -0.0, 0.677], [1.932, -0.004, 2.042], [1.916, 1.943, 3.37], [0.007, 1.943, 4.741], [0.028, -0.001, 6.08], [1.932, -0.007, 7.469], [1.916, 1.94, 8.806], [0.004, 1.944, 10.187], [0.007, 3.88, 0.683], [1.932, 3.883, 2.042], [1.935, 5.815, 3.396], [0.004, 5.815, 4.748], [0.004, 3.879, 6.101], [1.933, 3.886, 7.47], [1.935, 5.818, 8.833], [0.028, 5.816, 10.209], [3.875, -0.02, 0.704], [5.826, -0.007, 2.037], [5.843, 1.939, 3.374], [3.872, 1.943, 4.742], [3.851, -0.021, 6.106], [5.826, 0.018, 7.447], [5.843, 1.964, 8.826], [3.876, 1.944, 10.189], [3.872, 3.9, 0.709], [5.826, 3.887, 2.037], [5.823, 5.819, 3.401], [3.875, 5.815, 4.75], [3.875, 3.898, 6.127], [5.826, 3.862, 7.45], [5.822, 5.793, 8.855], [3.851, 5.816, 10.212]]}}, "superlattice_before_relaxing": {"cell_A": [[7.758, 0.0, 0.0], [0.0, 7.758, 0.0], [0.0, 0.0, 32.997]], "symbols": ["Si", "Si", "Si", "Si", "Si", "Si", "Si", "Si", "Si", "Si", "Si", "Si", "Si", "Si", "Si", "Si", "Si", "Si", "Si", "Si", "Si", "Si", "Sn", "Si", "Si", "Si", "Si", "Si", "Si", "Sn", "Si", "Sn", "Si", "Si", "Si", "Si", "Si", "Si", "Si", "Si", "Si", "Si", "Si", "Si", "Si", "Si", "Si", "Si", "Si", "Si", "Si", "Si", "Si", "Si", "Si", "Si", "Si", "Si", "Si", "Si", "Si", "Si", "Si", "Si", "Si", "Si", "Si", "Ge", "Si", "Ge", "Si", "Ge", "Si", "Si", "Si", "Si", "Si", "Si", "Ge", "Si", "Si", "Si", "Si", "Si", "Si", "Si", "Si", "Si", "Si", "Si", "Si", "Ge", "Si", "Si", "Si", "Si"], "positions_A": [[0.042, 7.747, 0.745], [1.921, 7.754, 2.143], [1.921, 1.918, 3.475], [0.021, 1.916, 4.836], [0.025, 0.002, 6.209], [1.921, 0.015, 7.63], [1.932, 1.936, 9.056], [0.132, 1.932, 10.566], [0.021, 3.903, 0.724], [1.919, 3.884, 2.145], [1.937, 5.837, 3.46], [0.035, 5.833, 4.821], [0.134, 3.868, 6.109], [1.916, 3.857, 7.621], [1.831, 5.816, 8.937], [0.034, 5.844, 10.454], [3.844, 0.088, 0.85], [5.84, 0.018, 2.119], [5.838, 1.939, 3.504], [3.858, 1.916, 4.84], [3.858, 7.737, 6.236], [5.841, 7.684, 7.527], [5.806, 1.834, 9.165], [3.731, 1.928, 10.58], [3.858, 3.796, 0.828], [5.838, 3.86, 2.117], [5.818, 5.817, 3.48], [3.841, 5.831, 4.821], [3.739, 3.886, 6.137], [5.833, 3.959, 7.527], [5.949, 5.942, 9.035], [3.866, 5.837, 10.451], [0.042, 7.747, 11.88], [1.921, 7.754, 13.277], [1.921, 1.918, 14.61], [0.021, 1.916, 15.971], [0.021, 3.903, 11.858], [1.919, 3.884, 13.279], [1.937, 5.837, 14.594], [0.035, 5.833, 15.955], [3.844, 0.088, 11.984], [5.84, 0.018, 13.253], [5.838, 1.939, 14.639], [3.858, 1.916, 15.975], [3.858, 3.796, 11.962], [5.838, 3.86, 13.251], [5.818, 5.817, 14.614], [3.841, 5.831, 15.955], [0.004, 7.758, 17.379], [1.932, 7.755, 18.743], [1.916, 1.943, 20.071], [0.007, 1.943, 21.443], [0.028, 7.758, 22.782], [1.932, 7.752, 24.17], [1.916, 1.94, 25.507], [0.004, 1.944, 26.888], [0.007, 3.88, 17.384], [1.932, 3.883, 18.744], [1.935, 5.815, 20.098], [0.004, 5.815, 21.45], [0.004, 3.879, 22.802], [1.933, 3.886, 24.171], [1.935, 5.818, 25.534], [0.028, 5.816, 26.911], [3.875, 7.739, 17.405], [5.826, 7.751, 18.738], [5.843, 1.939, 20.076], [3.872, 1.943, 21.444], [3.851, 7.738, 22.807], [5.826, 0.018, 24.149], [5.843, 1.964, 25.527], [3.876, 1.944, 26.89], [3.872, 3.9, 17.411], [5.826, 3.887, 18.739], [5.823, 5.819, 20.103], [3.875, 5.815, 21.451], [3.875, 3.898, 22.828], [5.826, 3.862, 24.151], [5.822, 5.793, 25.556], [3.851, 5.816, 26.913], [0.004, 7.758, 28.242], [1.932, 7.755, 29.607], [1.916, 1.943, 30.935], [0.007, 1.943, 32.307], [0.007, 3.88, 28.248], [1.932, 3.883, 29.608], [1.935, 5.815, 30.962], [0.004, 5.815, 32.314], [3.875, 7.739, 28.269], [5.826, 7.751, 29.602], [5.843, 1.939, 30.94], [3.872, 1.943, 32.307], [3.872, 3.9, 28.275], [5.826, 3.887, 29.602], [5.823, 5.819, 30.967], [3.875, 5.815, 32.315]]}, "superlattice_after_relaxing": {"cell_A": [[7.758, 0.0, 0.0], [0.0, 7.758, 0.0], [0.0, 0.0, 32.997]], "symbols": ["Si", "Si", "Si", "Si", "Si", "Si", "Si", "Si", "Si", "Si", "Si", "Si", "Si", "Si", "Si", "Si", "Si", "Si", "Si", "Si", "Si", "Si", "Sn", "Si", "Si", "Si", "Si", "Si", "Si", "Sn", "Si", "Sn", "Si", "Si", "Si", "Si", "Si", "Si", "Si", "Si", "Si", "Si", "Si", "Si", "Si", "Si", "Si", "Si", "Si", "Si", "Si", "Si", "Si", "Si", "Si", "Si", "Si", "Si", "Si", "Si", "Si", "Si", "Si", "Si", "Si", "Si", "Si", "Ge", "Si", "Ge", "Si", "Ge", "Si", "Si", "Si", "Si", "Si", "Si", "Ge", "Si", "Si", "Si", "Si", "Si", "Si", "Si", "Si", "Si", "Si", "Si", "Si", "Ge", "Si", "Si", "Si", "Si"], "positions_A": [[-0.02, 7.759, 0.723], [1.942, 7.757, 2.032], [1.955, 1.904, 3.414], [0.029, 1.909, 4.772], [0.031, 0.01, 6.184], [1.919, 0.02, 7.622], [1.931, 1.936, 9.054], [0.14, 1.93, 10.574], [-0.008, 3.872, 0.742], [1.942, 3.873, 2.089], [1.935, 5.846, 3.396], [0.054, 5.835, 4.803], [0.143, 3.855, 6.076], [1.912, 3.852, 7.611], [1.828, 5.817, 8.927], [0.04, 5.85, 10.455], [3.9, -0.03, 0.73], [5.817, -0.012, 2.118], [5.806, 1.935, 3.474], [3.852, 1.911, 4.833], [3.854, 7.734, 6.228], [5.846, 7.687, 7.514], [5.806, 1.832, 9.171], [3.722, 1.924, 10.59], [3.888, 3.902, 0.75], [5.817, 3.883, 2.121], [5.822, 5.815, 3.5], [3.824, 5.835, 4.801], [3.732, 3.888, 6.124], [5.839, 3.956, 7.511], [5.952, 5.945, 9.03], [3.861, 5.843, 10.454], [0.058, 7.747, 11.9], [1.914, 7.753, 13.355], [1.908, 1.956, 14.667], [-0.009, 1.947, 16.034], [0.027, 3.908, 11.859], [1.915, 3.894, 13.3], [1.937, 5.811, 14.677], [-0.023, 5.817, 15.988], [3.824, 0.09, 12.012], [5.842, 0.026, 13.246], [5.851, 1.943, 14.634], [3.888, 1.947, 15.977], [3.851, 3.797, 11.968], [5.841, 3.861, 13.242], [5.818, 5.822, 14.59], [3.899, 5.818, 15.991], [-0.01, 7.747, 17.358], [1.94, 7.75, 18.699], [1.916, 1.946, 20.031], [0.013, 1.943, 21.425], [0.032, 7.756, 22.77], [1.931, 7.751, 24.174], [1.915, 1.939, 25.518], [0.007, 1.943, 26.909], [-0.016, 3.896, 17.364], [1.941, 3.891, 18.691], [1.947, 5.815, 20.068], [0.006, 5.815, 21.424], [0.007, 3.881, 22.792], [1.931, 3.886, 24.175], [1.935, 5.818, 25.545], [0.032, 5.815, 26.933], [3.887, 7.764, 17.343], [5.817, 7.756, 18.719], [5.841, 1.939, 20.067], [3.865, 1.943, 21.429], [3.848, 7.74, 22.804], [5.827, 0.017, 24.15], [5.845, 1.963, 25.539], [3.874, 1.942, 26.91], [3.894, 3.879, 17.348], [5.816, 3.885, 18.728], [5.811, 5.822, 20.087], [3.872, 5.815, 21.447], [3.873, 3.897, 22.826], [5.828, 3.861, 24.152], [5.823, 5.791, 25.57], [3.847, 5.814, 26.935], [0.007, 7.758, 28.272], [1.931, 7.755, 29.652], [1.915, 1.936, 31.003], [-0.015, 1.94, 32.364], [0.014, 3.878, 28.277], [1.931, 3.878, 29.661], [1.932, 5.818, 31.019], [-0.008, 5.812, 32.377], [3.873, 7.737, 28.3], [5.828, 7.748, 29.633], [5.844, 1.943, 30.966], [3.895, 1.941, 32.362], [3.866, 3.898, 28.305], [5.828, 3.886, 29.625], [5.828, 5.811, 30.999], [3.889, 5.812, 32.358]]}, "run_times": ["r²SCAN+rVV10 relaxation of a strained layer in VASP, 2 runs (32 atoms): 806 to 1,372 s each on 16 vCPUs (AMD EPYC).", "r²SCAN and HSE06 levels of a strained layer in VASP, 2 runs (32 atoms): 477 to 494 s each on 16 vCPUs (AMD EPYC, Intel Xeon).", "r²SCAN levels of a strained layer, without and with spin–orbit coupling, in VASP, 2 runs (32 atoms): 188 to 204 s each on 16 vCPUs (AMD EPYC).", "r²SCAN relaxation of the superlattice in VASP (96 atoms): 457 s on 60 vCPUs (AMD EPYC)."]}